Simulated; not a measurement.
{"formula": "CaLaAg2", "space_group": "P4/mmm", "property": "electric field gradients and quadrupole couplings", "method": {"name": "r²SCAN", "program": "dft", "known_error": "In our tests on 74 crystals, 83 quadrupole couplings of various elements lay typically 10% from the measured ones, and within 25% four times in five, though small ones can be far off."}, "notes": ["The gradients are for atoms at rest. Vzz is the tensor's principal value of largest size. A coupling is the size of eQVzz/h, for the isotope's tabulated quadrupole moment Q (Stone, IAEA, INDC(NDS)-0833, 2021)."], "caution": "Some of these results are doubtful; see the notes after them.", "values": {"sites": {"Ca": {"Vzz_1e21_V_per_m2": 0.04, "asymmetry": 0.0, "isotope": "43Ca", "quadrupole_coupling_size_MHz": 0.041, "highest_NQR_line_MHz": 0.009}, "La": {"Vzz_1e21_V_per_m2": -5.26, "asymmetry": 0.0, "Vzz_axis": "along c", "isotope": "139La", "quadrupole_coupling_size_MHz": 26.2, "highest_NQR_line_MHz": 5.61}, "Ag": {"Vzz_1e21_V_per_m2": -0.93, "asymmetry": 0.0}}}, "structure": {"cell": {"a": 3.731, "c": 7.599}, "sites": [["Ca", "1a", 0, 0, 0], ["La", "1b", 0, 0, 0.5], ["Ag", "2h", 0.5, 0.5, 0.246]], "relaxed_in": "r²SCAN", "starting_structure": "a calculated one from the Open Quantum Materials Database"}, "ground_state": {"method": "r²SCAN", "program": "dft", "energy_above_hull_meV_per_atom": 26, "magnetic_order": "none"}, "notes_on_the_results": {"notes": ["At Ca and Ag, a coarser mesh of k-points may change the gradient by up to a quarter, or by 0.04 × 10²¹ V/m² where it is small.", "The remaining notes are on the crystal's structure and ground state.", "The crystal lies 26 meV per atom above another structure of this formula, one from the Materials Project in space group Fm-3m."]}, "run_times": {"this_property": ["r²SCAN single point with electric field gradients (4 atoms, 9,702 k-points): 16 s on 16 vCPUs (Intel Xeon).", "r²SCAN single point with electric field gradients (4 atoms, 3,872 k-points): 23 s on 4 vCPUs (Intel Xeon).", "Together these used 5.8 vCPU-minutes."]}}